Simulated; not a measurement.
{"formula": "MgIn2Ge", "space_group": "P4/mmm", "property": "band gap", "method": {"name": "HSE06, without phonons or spin–orbit coupling", "program": "dft", "known_error": "In our tests HSE06 closed several narrow gaps, of up to 0.3 eV, and an optical one of 0.75 eV. A zero can also be false where the real crystal has a lower symmetry."}, "values": {"band_gap_eV": 0.0, "band_gap_with_spin_orbit_eV": null}, "structure": {"cell": {"a": 4.361, "c": 4.689}, "sites": [["Mg", "1a", 0, 0, 0], ["In", "2e", 0, 0.5, 0.5], ["Ge", "1c", 0.5, 0.5, 0]], "relaxed_in": "r²SCAN", "starting_structure": "a calculated one from the Alexandria database"}, "ground_state": {"method": "r²SCAN", "program": "dft", "energy_above_hull_meV_per_atom": 179, "band_gap_eV": 0.0, "magnetic_order": "none"}, "notes_on_the_results": {"notes": ["HSE06 with spin–orbit coupling wasn't run, since so plain a metal would have no gap with it either."]}, "run_times": {"this_property": ["HSE06 single point with band energies (4 atoms, 216 k-points, bands at 6 k-points): 10 s on 16 vCPUs (Intel Xeon)."]}}